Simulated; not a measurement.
{"formula": "YMgPt2Ga2", "space_group": "P-3m1", "property": "electric field gradients and quadrupole couplings", "method": {"name": "r²SCAN", "program": "dft", "known_error": "These runs use's own PAW data, which differ from the ground state's."}, "notes": ["The gradients are for atoms at rest. Vzz is the tensor's principal value of largest size. A coupling is the size of eQVzz/h, for the isotope's tabulated quadrupole moment Q (Stone, IAEA, INDC(NDS)-0833, 2021).", "Spin–orbit coupling is left out, which can move the gradients at and beside Pt. In our tests it moved some heavy elements' by next to nothing, and Bi's in Bi₂Se₃ by over half.", "We haven't compared a gradient at Pt with measurement, so the known error doesn't cover it."], "caution": "Some of these results are doubtful; see the notes after them.", "values": {"sites": {"Y": {"Vzz_1e21_V_per_m2": -2.94, "asymmetry": 0.0}, "Mg": {"Vzz_1e21_V_per_m2": 0.09, "asymmetry": 0.0, "isotope": "25Mg", "quadrupole_coupling_size_MHz": 0.431, "highest_NQR_line_MHz": 0.129}, "Pt": {"Vzz_1e21_V_per_m2": 24.3, "asymmetry": 0.0, "Vzz_axis": "along c (towards a neighbouring Ga)"}, "Ga": {"Vzz_1e21_V_per_m2": 11.4, "asymmetry": 0.0, "isotope": "69Ga", "quadrupole_coupling_size_MHz": 47.3, "highest_NQR_line_MHz": 23.6}}}, "structure": {"cell": {"a": 4.36, "c": 6.625}, "sites": [["Y", "1a", 0, 0, 0], ["Mg", "1b", 0, 0, 0.5], ["Pt", "2d", "1/3", "2/3", 0.2822], ["Ga", "2d", "1/3", "2/3", 0.7061]], "relaxed_in": "r²SCAN", "starting_structure": "a calculated one from the Alexandria database"}, "ground_state": {"method": "r²SCAN", "program": "dft", "energy_above_hull_meV_per_atom": 10, "magnetic_order": "none"}, "notes_on_the_results": {"notes": ["By Löwdin's projections in the DFT code, Pt's d orbitals hold 9.09 electrons, and dxy + dx²−y² − (dxz + dyz)/2 − dz² is −0.06, with z along the axis of Vzz. These counts move charge from anions to cations, so they compare only between sites with like neighbours, and to about 0.03 electron. A positive imbalance makes Vzz more positive, but uneven p orbitals, which aren't counted, often outweigh it.", "The gradient at Pt is what is left of large parts that cancel.", "At Y, Mg and Ga, a coarser mesh of k-points may change the gradient by up to a quarter, or by 0.04 × 10²¹ V/m² where it is small."]}, "run_times": {"this_property": ["r²SCAN single point with electric field gradients (6 atoms, 4,500 k-points): 2.0 min on 4 vCPUs (Intel Xeon).", "r²SCAN single point with electric field gradients on a coarser k-mesh as a check (6 atoms, 2,250 k-points): 56 s on 4 vCPUs (Intel Xeon).", "r²SCAN single point (6 atoms, 972 k-points): 20 s on 4 vCPUs (AMD EPYC).", "Together these used 13 vCPU-minutes."]}}